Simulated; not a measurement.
{"property": "XPS core-level shifts at a defect", "host": "orthorhombic Si₂N₂O", "formula": "Si2N2O", "space_group": "Cmc2_1", "defect": "N on a site of O next to N on a site of O", "symbol": "N_O–N_O(0)", "charge": 0, "series": ["Core-level shifts of the host's atoms around native defects in orthorhombic Si₂N₂O"], "method": "Every value is calculated by DFT, and not measured, in the plane-wave PAW program VASP 6.6.1. The cell has 160 sites, on a lattice from r²SCAN in our DFT code, with one mean-value k-point, a cutoff of 410 eV and the PAW files N, O and Si_GW. The start is the lowest state of this charge in an earlier search of many sites, shapes and spins, in r²SCAN and HSE06. Its relaxation is in the meta-GGA r²SCAN, as a closed shell. That state's bonds, charges and core levels are used to choose at most three atoms, within 5.5 Å of the defect. On that structure, r²SCAN, the screened hybrid HSE06 and the GGA PBEsol give each one's binding energy as the difference of two total energies (ΔSCF), without and with a whole core hole. Its electron leaves the cell, the valence electrons relax, and the atoms and the other core electrons are held. The hole has no spin, and there is no spin–orbit coupling. Such an energy holds a constant of the PAW file, so only its shift is given, from a reference in the same supercell. Our own code aligns each cell with the perfect one by its far atoms' core levels, and takes out the potential of a charged defect's images, as Kumagai and Oba's point charges (Phys. Rev. B 89, 195205) in the crystal's calculated static permittivity. Bader charges are from critic2, with the smooth valence density summed in the whole density's basins, so they can differ from all-electron ones. The warm-ups start from neutral atoms' density, which in a charged cell draws a harmless warning from VASP's mixer (BRMIX).", "definitions": "A positive shift is to a higher binding energy. It's that between two peaks of one sample, with one Fermi level, in the limit of few defects. A defect that moves the Fermi level also moves all the peaks together, which isn't counted. A charged defect's own potential is counted, with no screening by free carriers or by a nearby defect of the other sign. The initial-state part is from the Kohn–Sham core level in the ground state, and the screening part is the rest, which is negative where the electrons screen the hole better than at the reference. The final state is the one that an SCF with a closed shell reached, and there are no satellites, widths or intensities. Few atoms lie beside a dilute defect, so a shift doesn't show that its peak could be seen. A small v is a vacancy.", "lab_check": "This method missed its lab check, whose mark was a mean miss of 25%. On 36 shifts of a host's atom with one or two known bonds changed, r²SCAN's mean miss was 0.63 eV, or 56% of the measured shifts' mean size (59% in HSE06 and 52% in PBEsol). Of the 34 that were measured at 0.3 eV or more, it gave 33 the right sign and 1 almost no shift, but it gave the smaller shift of Si–H in silicon the wrong sign. All are lines of O, C, Si, Ge or As, so no metal's line was checked, and none was measured at a lone defect in a bulk crystal. They are of the same bond at a surface, at an interface or in a film, where its strain, screening and charge differ. Our shift was too large in 13 of the 14 where our defect was charged (mostly O–H), and too small in 15 of the 22 where it was neutral. On 6 shifts between two forms of a guest, mostly in heavily doped or implanted samples, r²SCAN's mean miss was 2.55 eV (89%), with every sign right. Most of that miss is from two shifts in SiO₂ between forms of opposite charge, which it made about 2.5 times too large.", "known_error": "In our tests in r²SCAN, a cell about twice as large moved 35 shifts at 16 charged defects by a mean 0.02 eV (1.5% of their mean size) and at most 0.08, and 12 shifts at 6 neutral ones by a mean 0.04 eV (6%) and at most 0.15, at a deep defect in silicon. A cutoff of 600 eV with harder PAW files for the light elements moved 20 shifts by a mean 0.01 eV (0.7%). Like atoms' core levels in the perfect cells differ by up to 0.04 eV, and mostly by under 0.01, so a shift of under 0.1 eV means little. Searching 61 defects again, with three times the random moves, found a lower state at 7 of their 183 stable charges (4%).", "notes": ["In our tests on a few gas molecules, the frozen core of this PAW file for Si made Si 2p shifts about 10% larger than all-electron ΔSCF's in PySCF with bonds to F or Cl, and about 20% with bonds to O."], "lines": [{"line": "N 1s", "atom": "N1", "which": "part of the defect itself, on no site of N's own or sharing one", "neighbours_in_r²SCAN": "1 N at 1.57 Å and 2 Si at 1.74 Å", "Bader_charge_in_r²SCAN_e": -1.52, "against": "the line of N in the perfect crystal", "shift_eV": {"r²SCAN": 0.54, "HSE06": 0.57, "PBEsol": 0.54}, "agreement_between_methods": "The three methods agree on the sign. They span 0.03 eV, or 5% of their mean size.", "parts_in_r²SCAN_eV": {"initial_state": 0.86, "screening": -0.32}, "alignment_and_images_included_in_r²SCAN_eV": 0.02, "reference_sites_in_r²SCAN": [{"neighbours": "3 Si at 1.72 to 1.73 Å", "Bader_charge_e": -2.31}]}, {"line": "Si 2p", "atom": "Si3", "which": "the Si whose bonds the defect changes most, or one of several such, which is on or near a site of its own, 1.7 Å from the nearest part of the defect", "neighbours_in_r²SCAN": "4 N at 1.70 to 1.74 Å", "Bader_charge_in_r²SCAN_e": 3.08, "against": "the line of Si in the perfect crystal", "shift_eV": {"r²SCAN": -0.45, "HSE06": -0.43, "PBEsol": -0.41}, "agreement_between_methods": "The three methods agree on the sign. They span 0.04 eV, or 9% of their mean size.", "parts_in_r²SCAN_eV": {"initial_state": -0.29, "screening": -0.16}, "alignment_and_images_included_in_r²SCAN_eV": 0.02, "reference_sites_in_r²SCAN": [{"neighbours": "1 O at 1.63 Å and 3 N at 1.72 to 1.73 Å", "Bader_charge_e": 3.13}]}, {"line": "N 1s", "atom": "N2", "which": "of the N at and around the defect, the one with the largest initial-state shift, which is part of the defect itself, on no site of N's own or sharing one", "neighbours_in_r²SCAN": "1 N at 1.57 Å and 2 Si at 1.75 to 1.76 Å", "Bader_charge_in_r²SCAN_e": -1.55, "against": "the line of N in the perfect crystal", "shift_eV": {"r²SCAN": 0.65, "HSE06": 0.68, "PBEsol": 0.67}, "agreement_between_methods": "The three methods agree on the sign. They span 0.03 eV, or 5% of their mean size.", "parts_in_r²SCAN_eV": {"initial_state": 1.04, "screening": -0.39}, "alignment_and_images_included_in_r²SCAN_eV": 0.02, "reference_sites_in_r²SCAN": [{"neighbours": "3 Si at 1.72 to 1.73 Å", "Bader_charge_e": -2.31}]}], "structure_in_r²SCAN": {"shape": "One N lies between the sites, with 1 N at 1.57 Å and 2 Si at 1.74 Å. One N lies 0.86 Å from a 2-fold site of O, with 1 N at 1.57 Å and 2 Si at 1.75 to 1.76 Å. A 2-fold site of O is empty, 1.00 Å from the N and 2.55 Å from the N. Those two atoms are 1.57 Å apart.", "largest_force_eV_per_Å": 0.02, "triplet_above_the_closed_shell_at_this_structure_and_k_point_eV": 2.99, "nearest_and_most_shifted_atoms": {"columns": "atom, x, y and z (Å from the defect's middle), Bader charge (e), and initial-state shift (eV; N 1s, O 1s and Si 2p) from its own site in the perfect crystal, or for one of the defect's own atoms from its reference", "rows": ["N1 -0.002 0.208 0.078 -1.52 +0.86", "N2 -0.001 -0.891 -1.041 -1.55 +1.04", "Si3 1.648 0.288 0.613 +3.08 -0.29", "Si4 -1.652 0.287 0.616 +3.08 -0.27", "Si5 -1.616 -1.209 -1.648 +3.07 -0.20", "Si6 1.615 -1.211 -1.649 +3.07 -0.20", "N7 2.308 1.613 1.487 -2.31 +0.25", "N8 -2.313 1.613 1.491 -2.30 +0.26", "N9 -2.369 0.137 -0.926 -2.31 -0.61", "N10 2.366 0.136 -0.925 -2.31 -0.63", "N11 2.012 -1.156 1.492 -2.31 -0.16", "N12 -2.006 -1.158 1.497 -2.31 -0.18", "N13 2.401 -2.583 -0.952 -2.31 -0.03", "N14 -2.405 -2.581 -0.949 -2.31 -0.01", "N15 -1.833 -1.179 -3.364 -2.30 +0.27", "N16 1.847 -1.189 -3.364 -2.30 +0.28", "Si17 -2.969 1.481 -1.742 +3.13 -0.32", "Si18 2.988 1.472 -1.739 +3.13 -0.29", "O19 -4.543 1.302 -1.549 -1.64 -0.40", "O20 4.562 1.235 -1.569 -1.64 -0.36"]}, "primitive_cell_Å": ["0.0000 0.0000 4.8559", "4.4423 2.7505 0.0000", "-4.4423 2.7505 0.0000"], "supercell_matrix": [[-2, 2, 1], [-2, -2, -1], [0, -2, 1]], "nearest_image_Å": 13.5}, "run_times": ["r²SCAN relaxation in VASP, with core levels and a triplet's single point (160 atoms): 824 s on 16 vCPUs (AMD EPYC).", "r²SCAN relaxation of the perfect cell in VASP, with core levels (160 atoms): 292 s on 16 vCPUs (AMD EPYC).", "r²SCAN single point in VASP, and its Bader charges in critic2, 2 runs (160 atoms): 229 to 393 s each on 16 vCPUs (AMD EPYC).", "r²SCAN single points without a core hole and with each, in VASP, from a semilocal warm-up, 3 runs (160 atoms): 541 to 1,112 s each on 16 vCPUs (AMD EPYC).", "HSE06 single point without a core hole, in VASP, from a semilocal warm-up, 2 runs (160 atoms): 727 to 838 s each on 16 vCPUs (AMD EPYC).", "HSE06 single point with a core hole, in VASP, from a semilocal warm-up, 5 runs (160 atoms): 641 to 1,502 s each on 16 vCPUs (AMD EPYC).", "PBEsol single points without a core hole and with each, in VASP, from a semilocal warm-up, 3 runs (160 atoms): 149 to 444 s each on 16 vCPUs (AMD EPYC).", "PBEsol single point without a core hole, in VASP, from a semilocal warm-up (160 atoms): 70 s on 16 vCPUs (AMD EPYC)."]}